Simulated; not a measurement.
{"formula": "YNi6Ge4", "space_group": "P-6m2", "property": "orbital make-up of the electronic states", "method": {"name": "r²SCAN, with Löwdin's projections of the states", "program": "our DFT code", "known_error": "In our tests on 61 crystals, our DFT code and VASP agreed within 0.05 eV on a centre and 1 point on a share nine times in ten, but another choice of orbitals often changes a share by 10 to 60% of itself, and typically moves a centre by 0.1 eV, or by 0.3 for an early metal's d and 0.7 for a metal's p."}, "notes": ["Our DFT code projects the states on free atoms' orbitals, made orthogonal by Löwdin's method, and our own script averages over energy, so counts and shares are approximate.", "A shell's centre is the mean energy of the middle 80% of its filled states, over all its element's atoms, and its marks are the means around their 10% and 90% points. Its count includes its share of the bonds, so a formally empty shell has one too.", "Energies are from the Fermi level, and states are counted down to −12 eV, or −17 for Y 4d, Ge 4s and Ge 4p. A shell may have gaps between its marks, so its centre is a mean and needn't be a level. Weight in a distant band can pull a mark far out, and the centre too.", "Densities of states are of both spins, and are converged to about 5%, except beside narrow peaks and in dips. Those at the Fermi level are averaged over about 0.1 eV, so beside a steep edge they take in its tail.", "The rest of the states lies in shells that aren't named, such as most elements' outer s, or in no orbital, as between the atoms. Most metals' empty p shells aren't projected on, so their neighbours' counts and shares take in part of that weight.", "The d shell of Y is wide enough to take in part of the neighbours' states, so its weight in the filled states and at the Fermi level can be too high."], "values": {"filled_shells": {"Y 4d": {"electrons_per_atom": 2.3, "centre_eV": -3.21, "lower_mark_eV": -8.6, "upper_mark_eV": -0.5}, "Ni 3d": {"electrons_per_atom": 8.9, "centre_eV": -2.27, "lower_mark_eV": -4.0, "upper_mark_eV": -1.1}, "Ge 4s": {"electrons_per_atom": 1.4, "centre_eV": -9.7, "lower_mark_eV": -11.8, "upper_mark_eV": -5.0}, "Ge 4p": {"electrons_per_atom": 3.1, "centre_eV": -4.23, "lower_mark_eV": -7.1, "upper_mark_eV": -1.4}}, "states_at_the_fermi_level_per_eV_per_atom": 0.57, "mean_states_per_eV_per_atom_in_ranges_from_the_fermi_level": {"−1.5 to 0 eV": 0.71, "−0.3 to 0 eV": 0.4, "0 to 0.3 eV": 0.63, "0 to 1.5 eV": 0.38}, "shares_at_the_fermi_level_percent": {"Ni 3d": 60, "Ge 4p": 21, "Y 4d": 11, "Ge 4s": 2, "the rest": 6}, "states_at_the_fermi_level_per_eV_per_atom_of_its_element": {"Y 4d": 0.72, "Ni 3d": 0.63, "Ge 4s": 0.034, "Ge 4p": 0.33}}, "structure": {"cell": {"a": 6.751, "c": 3.748}, "sites": [["Y", "1a", 0, 0, 0], ["Ni", "3j", 0.5369, 0.4631, 0], ["Ni", "3k", 0.2056, 0.7944, 0.5], ["Ge", "1c", "1/3", "2/3", 0], ["Ge", "3k", 0.8079, 0.1921, 0.5]], "relaxed_in": "r²SCAN", "starting_structure": "a calculated one from the Alexandria database"}, "ground_state": {"method": "r²SCAN", "program": "our DFT code", "energy_above_hull_meV_per_atom": 7, "magnetic_order": "none"}, "notes_on_the_results": {"notes": ["Within 1.5 eV of the Fermi level the density of states, per eV and atom and averaged over about 0.1 eV, is highest (1.79) at the lower end of that range. Within 1.5 eV of the Fermi level it is lowest (0.24) at +0.85 eV."]}, "run_times": {"this_property": ["Our DFT code, r²SCAN single point with density of states (11 atoms, 360 k-points, 2,178-point k-mesh for the density of states): 36 s on 16 vCPUs (AMD EPYC)."]}}